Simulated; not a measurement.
{"formula": "KLaO2", "space_group": "P6_3/mmc", "property": "band gap", "method": {"name": "HSE06, without phonons or spin–orbit coupling, but for the values that name the coupling", "program": "dft", "known_error": "In our tests on crystals other than halides to which it gave 4 to 6 eV, HSE06 missed 14 measured band gaps by 0.4 eV on average, nearly always too narrow, and 28 edges of absorption by as much, either way."}, "values": {"band_gap_eV": 5.24, "gap_type": "indirect", "valence_top_at": "K", "conduction_bottom_at": "M", "least_direct_gap_eV": 5.28, "least_direct_gap_at": "M", "band_gap_with_spin_orbit_eV": 5.22}, "structure": {"cell": {"a": 3.706, "c": 12.554}, "sites": [["K", "2c", "1/3", "2/3", 0.25], ["La", "2a", 0, 0, 0], ["O", "4f", "1/3", "2/3", 0.5962]], "relaxed_in": "r²SCAN", "starting_structure": "a calculated one from the Alexandria database"}, "ground_state": {"method": "r²SCAN", "program": "dft", "energy_above_hull_meV_per_atom": 9, "band_gap_eV": 4.25, "magnetic_order": "none"}, "notes_on_the_results": {"notes": ["The gap with spin–orbit coupling is HSE06's, less the 0.02 eV that the coupling takes from the gap in r²SCAN on this structure.", "In r²SCAN the coupling makes the gap direct.", "The remaining notes are on the crystal's structure and ground state.", "The crystal lies 9 meV per atom above another structure of this formula, a measured one (COD 1534369) in space group R-3m."]}, "run_times": {"this_property": ["HSE06 single point with band energies (8 atoms, 50 k-points, bands at 5 k-points): 13 s on 16 vCPUs (Intel Xeon).", "r²SCAN+SOC single point with band energies (8 atoms, 72 k-points, with a search for the band edges over many further k-points): 7 s on 16 vCPUs (Intel Xeon).", "Together these used 5.3 vCPU-minutes.", "Of these, the runs added for a study of the band edges with spin–orbit coupling (methods run: r²SCAN+SOC) used 1.9 vCPU-minutes.", "A calculation may also rest on runs that weren't added for it."]}}